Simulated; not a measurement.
{"material": "Cr(110) on KCl(001) (rock salt structure)", "family": "metal films on oxides and halides", "design": {"metal": "Cr(110)", "substrate": "KCl(001)"}, "interface": "Cr(110) on KCl(001) (rock salt structure)", "metal_structure": "bcc", "model": "A clean film on a clean face, at 0 K. It is strained to a common cell with at least six of its atoms to a layer, and never to a smaller one or a multiple of that, even where the two lattices match, so it usually meets the face at many different sites. The work of adhesion is the work to part them, or twice the metal's surface energy if that is less. The contact angle follows from it by the Young–Dupré equation.", "method": "r²SCAN+rVV10 with PAW at 450 eV, in our DFT code. The learned potential PET-MAD searched for the face's reconstruction and the film's placing, and DFT relaxed the lowest that it found, with the ceramic's lower half held and the film's outer layers rigid. There is no dipole correction. Each material's crystal and surface energy, and an insulator's band edges, were calculated once beforehand, and aren't among this design's timed runs.", "check_against_measurements": {"summary": "The work of adhesion was compared with published wetting, mostly read at second hand (Harding 1970, Ogino 1973, Li 1992, Gladkikh 2015, and others). Nearly all is of liquid drops, whose works were divided by 0.78, the median ratio of the liquids' measured tensions to the calculated surface energies. On 46 pairs, changes were 0.73 J/m² off, against 0.84 for predicting none, but changes of substrate alone were no better than predicting none, and Fe, Co and Ni on silica came out about 1 J/m² too low. So the least change is supported only for a change of metal. A single contact angle, fitted to all pairs, does better, at 0.60. Pairs that reacted in the laboratory were left out, though some are allowed here, such as Ti on MgO. The angle was not scored, and the height and the barrier are unchecked. Three pairs that were found later, on Y₂O₃ and BaTiO₃, were missed by 0.4 to 0.6 J/m², and leave those figures nearly as they are. Only 16 of the listed crystals were compared, so the rest are unchecked, as are films of Sb, Bi and compounds.", "properties": {"work of adhesion": {"bar": "missed, with an error in a change of 0.73 J/m² where at most 0.45 was allowed, and 73% of signs right where 80% were needed", "least_change_taken_as_resolved": "0.8 J/m²"}}, "failed": {"a work of adhesion's change between two substrates": "an error in a change of 0.68 J/m², against a bar of 0.45 and 0.60 for predicting no change"}}, "known_limit": "The work to part is the strained film's, while the metal's surface energy is the unstrained one. The contact angle, the cap on the work of adhesion and any interface energy therefore mix the two, and may be biased where the strain changes the film's area by over 5%, as it does in this cell. The size of that bias wasn't calculated.", "warnings": ["This method makes chromium far too magnetic, with 2.4 to 2.8 μB inside test films and a lattice constant of 2.945 Å in our DFT code, and 2.7 μB and 2.950 Å for the crystal in VASP, against a measured 0.62 μB and 2.884 Å (as quoted by Harris-Lee et al. 2021, arXiv:2103.02532). Held nonmagnetic, in cells of other strains, its surface energy was a quarter higher, and its work to part about 0.1 J/m² higher on three oxides and 1.0 higher on one nitride. So its values needn't be real chromium's.", "The pair was screened for reactions by a potential with no spin, which can miss this metal's."], "caution": "Some of these results are doubtful; see the notes after them.", "work_of_adhesion_J_per_m2": 0.42, "work_to_part_J_per_m2": 0.42, "work_to_part_before_sides_relax_J_per_m2": 0.57, "work_to_part_by_PET_MAD_J_per_m2": 0.17, "given_back_as_sides_relax_J_per_m2": {"film": 0.07, "ceramic": 0.08}, "contact_angle_degrees": 150, "metal_surface_energy_J_per_m2": 3.13, "ceramic_surface_energy_mean_of_both_faces_J_per_m2": 0.21, "first_layer_above_highest_ceramic_atom_angstrom": 2.43, "first_layer_to_nearest_ceramic_atom": {"Cr–K": {"least_angstrom": 3.2, "mean_angstrom": 3.55, "film_atoms": 12, "film_atoms_near_the_least": 6, "near_means_within_angstrom": 0.35}, "Cr–Cl": {"least_angstrom": 2.68, "mean_angstrom": 3.27, "film_atoms": 12, "film_atoms_near_the_least": 6, "near_means_within_angstrom": 0.35}}, "in_the_top_angstrom_of_a_cell_of_the_bare_face": "1 Cl and 1 K", "area_angstrom2": 77.8, "film_principal_strains": [0.0586, -0.002], "angle_as_laid_between_film_shortest_in_plane_bond_and_face_shortest_repeat_degrees": 8.1, "k_mesh": [4, 2, 1], "electron_barrier_with_HSE06_edges_eV": 1.53, "ceramic_HSE06_gap_on_its_mesh_eV": 6.6, "barrier_range_over_the_middle_atoms_eV": 0.41, "barrier_definition": "The bulk's HSE06 conduction edge, lined up on the electrostatic potential at the slab's middle atoms, less the slab's r²SCAN+rVV10 Fermi level. The range is the span of those atoms' line-ups. That span is between single sites of a thin, relaxed slab, and isn't the mean's error. In 173 test designs the innermost atoms alone moved the mean by at most about 0.25 eV.", "bulk_HSE06_and_r2SCAN_edges_seconds_on_16_CPUs": 6, "structure_relaxed_by_PET_MAD": {"cell_angstrom": [[4.409, 4.409, 0.0], [-8.818, 8.818, 0.0], [0.0, 0.0, 26.199]], "elements": ["K", "K", "K", "K", "Cl", "Cl", "Cl", "Cl", "K", "K", "K", "K", "Cl", "Cl", "Cl", "Cl", "K", "K", "K", "K", "Cl", "Cl", "Cl", "Cl", "Cr", "Cr", "Cr", "Cr", "Cr", "Cr", "Cr", "Cr", "Cr", "Cr", "Cr", "Cr", "Cr", "Cr", "Cr", "Cr", "Cr", "Cr", "Cr", "Cr", "Cr", "Cr", "Cr", "Cr", "Cr", "Cr", "Cr", "Cr", "Cr", "Cr", "Cr", "Cr", "Cr", "Cr", "Cr", "Cr", "Cr", "Cr", "Cr", "Cr", "Cr", "Cr", "Cr", "Cr", "Cr", "Cr", "Cr", "Cr"], "positions_angstrom": [[-2.203, 6.613, 5.518], [-6.612, 6.613, 5.518], [-6.612, 11.022, 5.518], [-2.203, 2.204, 5.518], [-4.409, 4.409, 5.5], [-4.409, 8.818, 5.5], [0.0, 0.0, 5.5], [0.0, 4.409, 5.5], [-4.409, 4.409, 8.635], [-4.409, 8.818, 8.635], [0.0, 0.0, 8.635], [-0.0, 4.409, 8.635], [-2.204, 6.613, 8.635], [-6.613, 6.613, 8.635], [2.204, 2.204, 8.635], [-2.204, 2.204, 8.635], [-2.001, 6.784, 11.772], [-2.191, 11.008, 11.788], [-6.796, 10.806, 11.761], [2.201, 6.584, 11.795], [-4.185, 4.622, 11.759], [-4.395, 8.791, 12.509], [-0.232, -0.235, 11.757], [0.016, 4.383, 12.515], [0.371, 9.337, 14.68], [3.462, 6.224, 14.979], [-2.437, 12.424, 14.964], [2.789, 11.469, 14.947], [5.599, 8.637, 14.777], [-0.37, 14.399, 14.767], [0.153, 12.021, 14.779], [3.225, 9.166, 14.769], [6.151, 6.002, 14.949], [-1.846, 9.733, 14.976], [0.766, 6.832, 14.963], [3.85, 4.004, 14.686], [-0.902, 10.862, 16.678], [2.002, 7.944, 16.644], [4.937, 4.971, 16.729], [1.242, 13.046, 16.676], [4.202, 10.082, 16.713], [7.188, 7.212, 16.673], [1.586, 10.428, 16.672], [4.571, 7.554, 16.677], [-1.286, 13.412, 16.718], [-0.582, 8.27, 16.731], [2.344, 5.297, 16.679], [-3.551, 11.21, 16.645], [0.521, 9.371, 18.616], [3.46, 6.431, 18.616], [-2.419, 12.31, 18.616], [2.725, 11.575, 18.616], [5.664, 8.636, 18.616], [-0.214, 14.514, 18.616], [0.153, 11.943, 18.616], [3.092, 9.003, 18.616], [6.032, 6.064, 18.616], [-2.051, 9.738, 18.616], [0.888, 6.799, 18.616], [3.827, 3.86, 18.616], [-0.949, 10.84, 20.698], [1.99, 7.901, 20.698], [4.93, 4.962, 20.698], [1.255, 13.045, 20.698], [4.195, 10.106, 20.698], [7.134, 7.166, 20.698], [1.623, 10.473, 20.699], [4.562, 7.534, 20.699], [-1.316, 13.412, 20.699], [-0.582, 8.268, 20.699], [2.358, 5.329, 20.699], [-3.521, 11.208, 20.699]]}, "structure_relaxed_by_DFT": {"cell_angstrom": [[4.409, 4.409, 0.0], [-8.818, 8.818, 0.0], [0.0, 0.0, 26.199]], "elements": ["K", "K", "K", "K", "Cl", "Cl", "Cl", "Cl", "K", "K", "K", "K", "Cl", "Cl", "Cl", "Cl", "K", "K", "K", "K", "Cl", "Cl", "Cl", "Cl", "Cr", "Cr", "Cr", "Cr", "Cr", "Cr", "Cr", "Cr", "Cr", "Cr", "Cr", "Cr", "Cr", "Cr", "Cr", "Cr", "Cr", "Cr", "Cr", "Cr", "Cr", "Cr", "Cr", "Cr", "Cr", "Cr", "Cr", "Cr", "Cr", "Cr", "Cr", "Cr", "Cr", "Cr", "Cr", "Cr", "Cr", "Cr", "Cr", "Cr", "Cr", "Cr", "Cr", "Cr", "Cr", "Cr", "Cr", "Cr"], "positions_angstrom": [[-2.203, 6.613, 5.518], [-6.612, 6.613, 5.518], [-6.612, 11.022, 5.518], [-2.203, 2.204, 5.518], [-4.409, 4.409, 5.5], [-4.409, 8.818, 5.5], [0.0, 0.0, 5.5], [0.0, 4.409, 5.5], [-4.409, 4.409, 8.635], [-4.409, 8.818, 8.635], [0.0, 0.0, 8.635], [0.0, 4.409, 8.635], [-2.204, 6.613, 8.635], [-6.613, 6.613, 8.635], [2.204, 2.204, 8.635], [-2.204, 2.204, 8.635], [-2.047, 6.788, 11.677], [-2.213, 11.017, 11.682], [-6.801, 10.851, 11.675], [2.197, 6.606, 11.683], [-4.213, 4.605, 11.664], [-4.426, 8.823, 12.281], [-0.21, -0.209, 11.658], [-0.021, 4.41, 12.284], [0.512, 9.356, 14.584], [3.469, 6.433, 14.793], [-2.402, 12.32, 14.791], [2.742, 11.587, 14.829], [5.663, 8.579, 14.632], [-0.255, 14.508, 14.634], [0.216, 11.949, 14.632], [3.105, 9.05, 14.634], [6.026, 6.053, 14.828], [-2.047, 9.735, 14.792], [0.884, 6.787, 14.791], [3.848, 3.874, 14.588], [-0.923, 10.833, 16.77], [1.991, 7.921, 16.771], [4.925, 4.95, 16.806], [1.241, 13.047, 16.799], [4.204, 10.085, 16.796], [7.154, 7.179, 16.764], [1.616, 10.459, 16.764], [4.566, 7.554, 16.799], [-1.29, 13.408, 16.796], [-0.564, 8.279, 16.805], [2.371, 5.31, 16.77], [-3.535, 11.213, 16.772], [0.526, 9.371, 18.867], [3.465, 6.432, 18.867], [-2.413, 12.31, 18.867], [2.73, 11.575, 18.867], [5.67, 8.636, 18.867], [-0.209, 14.515, 18.867], [0.159, 11.943, 18.867], [3.098, 9.004, 18.867], [6.037, 6.064, 18.867], [-2.046, 9.738, 18.867], [0.894, 6.799, 18.867], [3.833, 3.86, 18.867], [-0.944, 10.84, 20.949], [1.996, 7.901, 20.949], [4.935, 4.962, 20.949], [1.261, 13.045, 20.949], [4.2, 10.106, 20.949], [7.139, 7.166, 20.949], [1.628, 10.473, 20.949], [4.568, 7.534, 20.949], [-1.311, 13.412, 20.949], [-0.576, 8.269, 20.949], [2.363, 5.329, 20.949], [-3.515, 11.208, 20.949]]}, "notes_on_the_results": {"warnings": ["The ceramic's top, from which the height is taken, is at its highest Cl, and 0.53 Å above the bare face's. Of the atoms in its outer 1 Å, 2 of 4 Cl have risen by 0.54 Å and 1 of 4 Cl has sunk by 0.10 Å. The rest have kept their heights within 0.1 Å."]}, "run_times": ["search of a film's placings with PET-MAD (72 atoms): 66 s on 16 vCPUs (AMD EPYC).", "r²SCAN+rVV10 relaxation of a slab in our DFT code, 7 runs (24 to 72 atoms): 14 to 271 s each on 16 vCPUs (AMD EPYC, Intel Xeon).", "r²SCAN+rVV10 levels of a slab in our DFT code (72 atoms): 72 s on 16 vCPUs (AMD EPYC)."]}